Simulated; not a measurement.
{"formula": "K3TiCl7", "space_group": "Cm", "property": "band gap", "method": {"name": "HSE06, without phonons or spin–orbit coupling, but for the values that name the coupling", "program": "dft", "known_error": "We have no test on such crystals, and in our tests on other compounds of early transition metals HSE06 was usually wider than the measured gap, mostly an edge of absorption, by 0.4 to 1.0 eV."}, "notes": ["HSE06's band edges were sought on its k-mesh, at points where the ground state's bands lie at or near their edges, and where its own levels pointed to a narrower gap. So a place that symmetry doesn't fix is usually taken from those bands, and is only rough.", "Coordinates of k are in the reciprocal axes of the conventional cell."], "caution": "The crystal's structure or ground state is in some doubt; see the notes after the results.", "structure": {"cell": {"a": 8.726, "b": 9.302, "c": 8.095, "beta": 108.19}, "sites": [["K", "2a", 0, 0, 0], ["K", "4b", 0.0712, 0.2698, 0.5487], ["Ti", "2a", 0.4858, 0, 0.0618], ["Cl", "2a", 0.3578, 0, 0.2882], ["Cl", "2a", 0.6092, 0, 0.8432], ["Cl", "2a", 0.8869, 0, 0.6052], ["Cl", "4b", 0.1582, 0.3203, 0.2099], ["Cl", "4b", 0.3046, 0.175, 0.9063]], "relaxed_in": "r²SCAN+rVV10", "starting_structure": "a calculated one from the Alexandria database"}, "values": {"band_gap_eV": 3.18, "gap_type": "indirect, but nearly direct", "valence_top_at": "near k = (0.26, 0.87, −0.27)", "conduction_bottom_at": "Γ", "least_direct_gap_eV": 3.19, "least_direct_gap_at": "Γ", "band_gap_with_spin_orbit_eV": 3.17}, "ground_state": {"method": "r²SCAN+rVV10", "program": "dft", "energy_above_hull_meV_per_atom": 76, "band_gap_eV": 2.17, "magnetic_order": "none"}, "notes_on_the_results": {"notes": ["The gap with spin–orbit coupling is HSE06's, less the 0.01 eV that the coupling takes from the gap in r²SCAN on this structure.", "The remaining notes are on the crystal's structure and ground state.", "The crystal's relaxation moved far from the starting structure."]}, "run_times": {"this_property": ["HSE06 single point with band energies (11 atoms, 45 k-points, bands at 7 k-points): 37 s on 16 vCPUs (Intel Xeon).", "r²SCAN single point, 2 runs (11 atoms): 15 s (32 k-points) and 32 s (128 k-points) on 4 vCPUs (Intel Xeon).", "r²SCAN single point with band energies (11 atoms, 32 k-points, bands at 89 k-points): 17 s on 16 vCPUs (Intel Xeon).", "r²SCAN single point with band energies, 2 runs (11 atoms, 32 k-points): 17 s (bands at 15 k-points) and 25 s (bands at 41 k-points) on 4 vCPUs (Intel Xeon).", "r²SCAN+SOC single point with band energies (11 atoms, 32 k-points, with a search for the band edges over many further k-points): 63 s on 16 vCPUs (Intel Xeon).", "Together these used 37 vCPU-minutes.", "Of these, the runs added for a study of the band edges with spin–orbit coupling (methods run: r²SCAN, r²SCAN+SOC) used 27 vCPU-minutes.", "A calculation may also rest on runs that weren't added for it."]}}